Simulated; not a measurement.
{"subject": "Segregation of Al in place of Ni to the Σ5 (310)[001] symmetric tilt boundary of NiSi2 (fluorite)", "series": ["Guests in place of Ni at the Σ5 (310)[001] symmetric tilt boundary of NiSi2 (fluorite), in which the guest changes", "Al in place of Ni at the grain boundaries of NiSi2 (fluorite), in which the boundary changes"], "method": "Plane-wave PAW r²SCAN, at a cutoff of 480 eV, with no spin–orbit coupling, zero-point energy or entropy. The periodic cell has 168 sites and one guest for every 0.92 nm² of the boundary, 10.1 Å from its images. Its size is fixed, and its second boundary, whose atoms are held, is 12.3 Å away. The learned potential PET-MAD proposed forms at the boundary from 47 starts. r²SCAN relaxed 4 of those forms, mostly the likeliest to be lowest. The perfect crystal, in a cell of 96 sites, was searched likewise. Throughout, the perfect crystal included, the guest replaces one Ni atom. It may prefer another sort of site, which isn't compared here. A guest beside a vacancy wasn't tried, and a large one may lie lower there. Relaxations ran to 0.015 eV/Å, looser than the program's default, on 4 k-points with a Gaussian smearing of 0.25 eV. Each energy is a single point on 28 k-points, at a smearing of 0.15 eV, with a search for lower electronic states, extrapolated to no smearing. In those the program solves a few k-points and interpolates to the rest, which isn't its default, and the search's trials take a coarser mesh. The other cells' meshes are about as dense. The other methods are such single points on r²SCAN's lowest structures, scaled to their own volume of NiSi2: PBEsol (360 eV, lengths × 1.0007) and RPBE (360 eV, lengths × 1.0174). Neighbours are an element's atoms up to 1.25 times as far as its nearest. A segregation energy is a form's energy less that of the guest's lowest form in the perfect crystal, so a negative one means that the boundary binds it. Whether the guest would dissolve or precipitate isn't tested.", "known_errors": "In our tests on 6 cases in conducting compounds, twice the area moved the lowest segregation energy by 0.03 eV on average (3% of the mean size, and at most 0.05 eV), and the change in the work of separation by 0.02 eV on average (2% of the mean size, and at most 0.03 eV). Harder searches on other potentials found a form over 0.05 eV lower, in the bulk or at the boundary, in 1 of 20 random cases, and on the faces in 1 of 20. The wider cells were of NiAl, RuAl and TiN, the searches were in those, ZrN and TaN, and neither had a silicide or an antisite. ", "lab_check": "Too few measurements could be compared to pass or fail our segregation energies in conducting compounds. Against the only one, a loosely measured free energy in NiAl, r²SCAN bound the guest too strongly, by 438% of the measured size.", "clean_boundary": {"method": "r²SCAN", "crystal": "fluorite", "sigma": 5, "disorientation_deg": 36.87, "energy_J_m2": 0.841, "excess_volume_A": 0.36, "roomiest_hole_radius_A": 2.58, "roomiest_hole_radius_in_the_bulk_A": 2.33, "repeat_in_coincidence_cells": 1, "found_by": "A search of 4,698 trials on interatomic potentials, ranked by the learned PET-MAD, varied the grains' slide, the boundary's number of atoms and its repeat, at the crystal's composition. r²SCAN relaxed the lowest candidates, and this is the lowest of those that ended soundly, or the simplest that ties with it."}, "in_the_perfect_crystal": [{"form": "in place of Ni", "r²SCAN": {"site_without_the_guest": {"neighbours": "8 Si at a mean 2.33 Å", "Voronoi_volume_A3": 11.0}, "guest_to_neighbours_A": {"Si": [2.47, 2.47, 2.47, 2.47, 2.47, 2.47, 2.47, 2.47]}, "guest_Voronoi_volume_A3": 13.0, "largest_move_of_the_host_A": 0.14, "guest_Bader_charge_e": 2.19}}], "at_the_boundary": [{"form": "in place of Ni, 0.2 Å from the plane", "such_places_per_nm2": 2.18, "r²SCAN": {"site_without_the_guest": {"neighbours": "5 Si at a mean 2.38 Å and 3 Ni at a mean 2.55 Å", "Voronoi_volume_A3": 13.3}, "guest_to_neighbours_A": {"Ni": [2.33, 2.39, 2.53], "Si": [2.42, 2.54, 2.57, 2.62, 2.86, 2.96]}, "guest_Voronoi_volume_A3": 15.2, "largest_move_of_the_host_A": 0.32, "guest_Bader_charge_e": 2.08, "segregation_energy_eV": -2.14}}, {"form": "in place of Ni, 1.0 Å from the plane (the roomiest site)", "such_places_per_nm2": 2.18, "r²SCAN": {"site_without_the_guest": {"neighbours": "7 Si at a mean 2.38 Å and 1 Ni at a mean 2.72 Å", "Voronoi_volume_A3": 13.3}, "guest_to_neighbours_A": {"Si": [2.46, 2.47, 2.48, 2.48, 2.51, 2.57, 2.97], "Ni": [2.71]}, "guest_Voronoi_volume_A3": 16.4, "largest_move_of_the_host_A": 0.26, "guest_Bader_charge_e": 2.01, "segregation_energy_eV": -1.2}}, {"form": "in place of Ni, 0.9 Å from the plane", "such_places_per_nm2": 2.18, "r²SCAN": {"site_without_the_guest": {"neighbours": "7 Si at a mean 2.35 Å and 1 Ni at a mean 2.51 Å", "Voronoi_volume_A3": 11.9}, "guest_to_neighbours_A": {"Ni": [2.4], "Si": [2.45, 2.47, 2.49, 2.52, 2.52, 2.52, 2.62]}, "guest_Voronoi_volume_A3": 14.1, "largest_move_of_the_host_A": 0.36, "guest_Bader_charge_e": 2.07, "segregation_energy_eV": -0.82}}, {"form": "in place of Ni, 2.0 Å from the plane (the tightest site)", "such_places_per_nm2": 2.18, "r²SCAN": {"site_without_the_guest": {"neighbours": "7 Si at a mean 2.30 Å and 1 Ni at a mean 2.43 Å", "Voronoi_volume_A3": 10.7}, "guest_to_neighbours_A": {"Ni": [2.33], "Si": [2.43, 2.47, 2.49, 2.49, 2.5, 2.5, 2.51]}, "guest_Voronoi_volume_A3": 13.2, "largest_move_of_the_host_A": 0.52, "guest_Bader_charge_e": 2.09, "segregation_energy_eV": -0.04}}], "lowest_form": {"segregation_energy_eV": {"r²SCAN": -2.14, "PBEsol": -2.05, "RPBE": -1.77}, "agreement": "The methods agree on the sign. In r²SCAN, PBEsol and RPBE the boundary binds the guest. They span 0.37 eV, or 17% of the largest."}, "cohesion": {"method": "The cell is parted at the weakest cut that was found for the clean boundary (others may be as weak) by 13 Å of vacuum, with a dipole correction, and relaxed. The change in the work of separation is the guest's energy on the faces less that in its lowest form at the boundary (Rice and Wang's measure), so a positive one strengthens it and a negative one embrittles it. This is ideal brittle parting, with no plasticity, and it matters only as far as the guest gathers there. r²SCAN relaxed 4 of the potential's forms on the faces.", "lab_check": "Too few measurements could be compared to pass or fail our changes to cohesion in conducting compounds. r²SCAN had the right sign for 0 of 2 guests that mechanical tests find to strengthen NiAl's boundaries, or for 2 of 2 with the guest left where the cut finds it. No other compound was checked.", "doubts": ["Some of these results are doubtful; see the notes after them."], "with_the_guest_in_its_lowest_form_on_or_just_under_either_face": {"form": "0.4 Å beneath the outermost plane of a face that ends in Ni, though open to the vacuum, with one Ni site left empty 2.9 Å away", "r²SCAN": {"site_without_the_guest": {"neighbours": "4 Si at a mean 2.23 Å"}, "guest_off_that_site_A": 2.93, "guest_to_neighbours_A": {"Ni": [2.47, 2.47, 2.74, 2.91], "Si": [2.61, 2.61, 2.67, 2.68]}, "largest_move_of_the_host_A": 0.4, "guest_Bader_charge_e": 1.4, "change_in_work_function_eV": 0.06, "segregation_energy_eV": -3.13}, "change_in_work_of_separation_eV_per_guest": {"r²SCAN": -0.99, "PBEsol": -1.03, "RPBE": -0.67}, "at_this_coverage": {"r²SCAN": {"J_m2": -0.17, "percent_of_the_clean_work": -7.2}}, "agreement": "The methods agree on the sign. In r²SCAN, PBEsol and RPBE it lowers the work of separation of the boundary. They span 0.36 eV, or 35% of the largest."}, "with_the_guest_left_where_that_cut_finds_it": {"form": "in place of Ni, 1.3 Å beneath the outermost plane of a face, though open to the vacuum", "r²SCAN": {"site_without_the_guest": {"neighbours": "5 Si at a mean 2.25 Å"}, "guest_off_that_site_A": 0.51, "guest_to_neighbours_A": {"Si": [2.46, 2.47, 2.55, 2.6, 2.65]}, "largest_move_of_the_host_A": 0.57, "guest_Bader_charge_e": 1.65, "change_in_work_function_eV": -0.19, "segregation_energy_eV": -2.45}, "change_in_work_of_separation_eV_per_guest": {"r²SCAN": -0.31, "PBEsol": -0.31, "RPBE": -0.12}, "at_this_coverage": {"r²SCAN": {"J_m2": -0.05, "percent_of_the_clean_work": -2.3}}, "agreement": "The methods agree on the sign. In r²SCAN, PBEsol and RPBE it lowers the work of this parting, which isn't the easiest. They span 0.19 eV, or 61% of the largest."}, "notes_on_the_results": {"doubts": ["Relaxed again without the guest, the host of the form that the cut leaves ends in another form, 0.23 eV below the clean parted cell in r²SCAN. The guest's energies there count from that host. If it takes that form only once the guest has gone, they're too high by as much.", "So its faces are metastable, and the value of a guest that disturbs them is unsure by up to about 0.9 eV."]}}, "structure": {"about": "The lowest form at the boundary, relaxed in r²SCAN, in Å, from the guest outwards. The boundary is normal to z.", "cell": [[5.386, 8.516, 0.0], [-5.386, 8.516, 0.0], [0.0, 0.0, 24.56]], "atoms": "Al 0.00 0.00 0.00; Ni 1.41 0.80 -1.67; Ni -1.44 -1.78 -0.69; Si -0.10 0.36 2.39; Ni -1.40 1.79 1.12; Si -0.18 -2.11 1.41; Si -0.09 2.45 -0.76; Si 0.00 -0.94 -2.44; Si 2.86 0.06 -0.05; Si -2.96 -0.06 0.04; Si 2.54 0.34 2.31; Si -2.73 0.37 2.35; Si -2.62 -2.12 1.39; Si -2.60 2.46 -0.77; Si 2.71 -2.11 1.35; Si 0.05 1.65 -3.35; Si -2.67 -0.92 -2.49; Si 2.70 -0.95 -2.48; Ni -1.44 -1.29 3.26; Si -0.07 -3.45 -1.63; Si 2.77 2.52 -0.75; Si -0.13 3.03 2.85; Ni 1.25 1.31 3.92; Si 1.27 4.18 0.11; Ni -1.29 -0.06 -4.18; Ni 3.89 -1.90 -0.69; Ni -1.32 3.32 -2.54; Ni -3.95 0.84 -1.77; Ni 1.34 -2.64 -3.34; Ni 3.88 1.86 1.21; Ni 1.26 -3.72 2.17; Si -2.65 1.65 -3.40; Si 2.71 1.65 -3.36; Si 1.22 -4.47 0.11; Si -2.67 -3.47 -1.64; Si 2.68 -3.53 -1.64; Si -0.07 -0.40 4.85; Si 2.61 3.03 2.86; Si -2.74 3.00 2.84; Si -0.08 -3.02 3.93; Ni 3.89 -1.28 3.22; Si 0.03 -1.76 -5.01; Si -0.07 5.09 -1.66; Ni 5.36 -0.01 0.00; Ni 1.25 4.88 2.17; Si 2.56 -0.41 4.84; Si 2.56 -3.01 3.93; Si -2.83 -0.43 4.85; Si -2.82 -3.00 3.94; Ni -4.14 1.26 3.85; Ni 4.07 -0.06 -4.15; Ni 1.37 2.51 -5.07; Si -2.67 -1.75 -4.99; Ni -1.34 -5.20 -2.51; Si 0.03 4.19 -4.19; Si 2.71 -1.75 -4.99; Si 0.02 0.82 -5.89; Si -0.12 2.15 5.56; Si 0.02 -4.35 -4.18; Ni 1.22 -2.13 5.66; Si -0.15 -5.53 2.86; Ni -1.45 3.81 4.71; Si -0.12 -6.27 -0.70; Si 2.70 4.19 -4.18; Si -2.69 4.19 -4.19; Si -2.64 0.82 -5.88; Si 2.60 2.14 5.56; Si 2.75 0.82 -5.87; Si -2.80 2.13 5.53; Ni -1.45 0.45 6.48; Si -0.21 6.53 1.31; Si -0.11 5.53 3.90; Ni -1.45 -4.71 4.71; Ni 1.39 -0.88 -6.66; Ni -1.33 -3.46 -5.82; Ni 1.35 5.90 -3.33; Si -0.11 -1.26 7.34; Si -0.14 -3.82 6.43; Si 0.02 3.38 -6.75; Ni 3.95 0.46 6.48; Si 0.03 -6.85 -3.36; Ni -4.00 -0.87 -6.65; Ni -1.33 5.06 -5.83; Si 2.58 -1.25 7.32; Ni -1.32 1.72 -7.58; Si 0.05 -2.59 -7.47; Si 2.59 -3.82 6.42; Ni 1.23 3.00 7.22; Si -2.82 -1.25 7.32; Si -0.15 4.69 6.43; Si -0.01 7.63 -2.31; Si -2.80 -3.82 6.42; Ni 1.37 -6.00 -5.08; Si -2.66 3.38 -6.76; Si 2.72 3.37 -6.75; Si -0.09 1.33 8.13; Si 0.05 0.01 -8.37; Si -2.69 -2.60 -7.50; Si 2.70 -2.60 -7.50; Si 0.02 6.78 -4.98; Si -0.11 -6.38 5.52; Si -0.13 -8.15 2.24; Si 0.02 -5.14 -6.76; Ni 1.21 6.39 5.64; Si 2.58 1.33 8.12; Si -2.81 1.33 8.13; Ni 4.07 1.71 -7.58; Ni -1.50 -2.94 8.13; Si -2.68 0.00 -8.39; Si 2.71 0.00 -8.39; Ni 1.27 -0.37 8.98; Ni 1.23 -5.52 7.20; Ni -1.32 -1.70 -9.06; Si -0.10 8.11 4.78; Ni 1.38 4.22 -8.42; Si 0.05 5.93 -7.46; Ni 1.38 -4.30 -8.43; Si 0.01 -7.70 -5.87; Si -0.14 3.86 8.90; Si 0.00 2.49 -9.45; Ni -4.12 -0.38 8.99; Si -5.34 0.01 -8.37; Ni -1.49 5.58 8.14; Si -0.11 -2.07 9.81; Si -0.14 -4.66 8.89; Si 2.55 3.86 8.93; Ni 4.08 -1.70 -9.06; Si -2.62 2.50 -9.45; Ni -1.47 2.20 9.77; Si -2.83 3.86 8.92; Si 2.76 2.50 -9.44; Ni 1.37 0.66 -10.12; Si -0.11 7.26 7.33; Si 0.00 -3.35 -9.94; Si 2.61 -2.11 10.01; Si -2.77 -2.11 10.01; Si -0.09 0.53 10.66; Ni 3.92 2.20 9.76; Si -0.09 -7.19 8.13; Ni -4.01 0.66 -10.12; Si -2.66 -3.37 -10.05; Si 2.73 -3.37 -10.05; Si -0.13 -0.88 -10.91; Si -2.69 0.43 10.65; Si 2.69 0.43 10.65; Si 0.00 5.16 -9.94; Si 0.00 -6.02 -9.45; Ni 1.15 -3.85 10.52; Si -2.60 -1.02 -10.98; Si 2.79 -1.01 -10.98; Ni 1.15 4.67 10.52; Ni -1.26 -1.14 11.61; Si -0.11 6.45 9.81; Ni -1.26 3.67 -11.09; Si -0.17 3.02 11.52; Ni -1.26 -4.84 -11.09; Si 1.43 1.45 -12.17; Si -2.68 3.29 11.60; Si 2.71 3.29 11.60; Ni 4.13 -1.14 11.61; Si 0.05 -2.99 -12.27; Si -0.17 -5.49 11.52; Ni 2.54 -2.97 -12.25; Si -3.95 1.45 -12.17; Ni -2.84 -2.97 -12.25; Si -0.13 7.64 -10.91; Si -0.09 -7.99 10.66; Si 0.05 5.53 -12.27"}, "run_times": ["relaxations with the learned potential PET-MAD, which propose the guest's sites, 3 runs (96 to 168 atoms): 63 to 532 s each on 16 vCPUs (AMD EPYC, Intel Xeon).", "r²SCAN relaxation, 9 runs (96 to 168 atoms): 52 to 604 s each on 8 vCPUs (AMD EPYC, Intel Xeon).", "r²SCAN single point, with a search for lower electronic states, in the DFT code, 2 runs (96 atoms): 416 to 923 s each on 8 vCPUs (AMD EPYC, Intel Xeon).", "PBEsol stresses of the perfect crystal, for its lattice, in the DFT code (3 atoms): 6 s on 16 vCPUs (AMD EPYC).", "PBEsol single point, with a search for lower electronic states, in the DFT code, 2 runs (96 atoms): 155 to 183 s each on 8 vCPUs (AMD EPYC, Intel Xeon).", "RPBE stresses of the perfect crystal, for its lattice, in the DFT code (3 atoms): 6 s on 16 vCPUs (AMD EPYC).", "RPBE single point, with a search for lower electronic states, in the DFT code, 2 runs (96 atoms): 210 to 476 s each on 8 vCPUs (AMD EPYC, Intel Xeon).", "r²SCAN single point, with a search for lower electronic states, in the DFT code (168 atoms): 38 s on one H100.", "r²SCAN single point, with a search for lower electronic states, in the DFT code, 7 runs (168 atoms): 761 to 2,526 s each on 16 vCPUs (AMD EPYC, Intel Xeon, Intel Xeon 6975P-C).", "PBEsol single point, with a search for lower electronic states, in the DFT code, 4 runs (168 atoms): 316 to 1,047 s each on 16 vCPUs (AMD EPYC, Intel Xeon).", "PBEsol single point, with a search for lower electronic states, in the DFT code, 2 runs (168 atoms): 21 to 25 s each on one H200.", "RPBE single point, with a search for lower electronic states, in the DFT code, 4 runs (168 atoms): 646 to 694 s each on 16 vCPUs (AMD EPYC, Intel Xeon).", "RPBE single point, with a search for lower electronic states, in the DFT code, 2 runs (168 atoms): 23 s each on one H200.", "r²SCAN relaxation (168 atoms): 20 s on one H200.", "r²SCAN relaxation, 7 runs (168 atoms): 154 to 677 s each on 16 vCPUs (AMD EPYC, Intel Xeon).", "r²SCAN single point, with a search for lower electronic states, in the DFT code (168 atoms): 51 s on one H200."]}